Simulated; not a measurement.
{"formula": "Bi2HgIrO8", "space_group": "Cmmm", "property": "relaxed structure and formation energy", "method": {"name": "r²SCAN", "program": "The DFT code, and the DFT code for spin–orbit coupling, in r²SCAN's locally collinear form", "known_error": "On oxides and halides in our tests, it missed measured formation enthalpies by 0.07 eV per atom and volumes by 1% on average. Its competing phases and elements may have used any of our builds. Put on one zero, their energies agreed within 0.13 meV per atom in nine of ten, but about one magnetic run in fifty ended in another state."}, "notes": ["A learned potential took the relaxation's first steps, and DFT finished it. No distortion of lower symmetry was looked for, except any that an order of spins or orbitals brings, so the crystal may be unstable against one.", "The hull is built from a list of measured and predicted phases of these elements, in the same method. Most of those were relaxed by a learned potential and then loosely by DFT, which in a few left the potential's cell as it was.", "In our tests the cohesive energies of 22 transition metals missed by 0.4 eV per atom on average, and a compound carries its elements' errors in proportion.", "Without spin–orbit coupling, which lowers free atoms of Tl, Pb, Bi and Po, the cohesive energy is too high.", "The states at the Fermi level are averaged over about 0.1 eV.", "A label such as O1 counts that element's sites, in the structure's order.", "Our list of phases has no other structure of this formula, so none was compared.", "Without a U, r²SCAN can turn an insulating oxide or halide with moments into a metal.", "The magnetic orders were compared without spin–orbit coupling, which is strong on Ir, and can change which is lowest.", "r²SCAN can give a metal moments that are too large, or that the real one lacks, and can choose the wrong order."], "values": {"formation_energy_eV_per_atom": -0.788, "energy_above_hull_meV_per_atom": 87, "cohesive_energy_eV_per_atom": 3.69, "band_gap_eV": 0.0, "states_at_fermi_level_per_eV_per_atom": 0.18, "unenhanced_sommerfeld_coefficient_mJ_per_K2_per_mol_of_atoms": 0.42, "density_g_per_cm3": 9.45, "volume_Å3_per_atom": 13.75, "magnetic_order": "antiferromagnetic", "kind_of_order_is_decided_in_this_method": true, "net_moment_μB_per_formula_unit": 0.0, "formation_energy_with_spin_orbit_eV_per_atom": -0.714, "band_gap_with_spin_orbit_eV": 0.0, "states_at_fermi_level_with_spin_orbit_per_eV_per_atom": 0.18, "dimensions_of_bonding": 3, "is_polar": false, "nearest_neighbours_Å": {"Ir–O": 1.92, "Hg–O": 2.09, "Bi–O": 2.2}, "neighbours": {"Bi": "6 O (2 at 2.20, 2 at 2.22 and 2 at 2.26 Å) [BiO₆ octahedron, angles 70 to 105°]", "Hg": "6 O (2 at 2.09 and 4 at 2.45 Å, the nearest two 180° apart)", "Ir": "6 O (2 at 1.92 and 4 at 1.93 Å) [IrO₆ octahedron, angles 82 to 98°]", "O1": "1 Hg at 2.09 Å and 2 Bi at 2.22 Å", "O2": "1 Ir at 1.92 Å and 2 Bi at 2.26 Å", "O3": "1 Ir at 1.93 Å, 1 Bi at 2.20 Å and 1 Hg at 2.45 Å"}, "shortest_distances_of_other_pairs_Å": {"Bi–Bi": 3.49, "Hg–Ir": 3.56, "Bi–Ir": 3.79, "Bi–Hg": 3.82}, "lowest_mixture_of_other_formulas": [{"formula": "BiO2", "space_group": "C2/c", "share_of_atoms": 0.5, "formation_energy_eV_per_atom": -1.1, "structure_is_from": "the Materials Project"}, {"formula": "Hg2Ir2O7", "space_group": "Fd-3m", "share_of_atoms": 0.458, "formation_energy_eV_per_atom": -0.706, "structure_is_from": "Alexandria"}, {"formula": "O2", "space_group": "C2/m", "share_of_atoms": 0.042, "formation_energy_eV_per_atom": -0.028, "structure_is_from": "the Materials Project"}], "energy_above_that_mixture_meV_per_atom": 87}, "structure": {"cell": {"a": 6.727, "b": 6.899, "c": 7.111}, "sites": [["Bi", "4k", 0, 0, 0.2549], ["Hg", "2b", 0.5, 0, 0], ["Ir", "2c", 0.5, 0, 0.5], ["O", "4g", 0.1899, 0, 0], ["O", "4h", 0.2142, 0, 0.5], ["O", "8n", 0, 0.3159, 0.2951]], "relaxed_in": "r²SCAN", "before_relaxation": {"source": "a calculated one from the Alexandria database", "space_group": "P2/m", "cell": {"a": 4.881, "b": 7.229, "c": 4.94, "beta": 92.12}, "sites": [["Bi", "2i", 0, 0.2551, 0], ["Hg", "1g", 0.5, 0, 0.5], ["Ir", "1h", 0.5, 0.5, 0.5], ["O", "2m", 0.2082, 0, 0.1785], ["O", "2n", 0.2567, 0.5, 0.1832], ["O", "4o", 0.2862, 0.3028, 0.6505]]}}, "notes_on_the_results": {"notes": ["The values with spin–orbit coupling rest on a further run, with no atom moved and the spins started along c. All the others leave it out. In our tests on four compounds of Pb, formation energies lay 0.12 eV per atom below measured enthalpies on average without the coupling, and 0.03 below with it. The states vary steeply with energy near the Fermi level, so their average can be far from the density at that level itself.", "The crystal's relaxation began in space group P2/m with 12 atoms in the primitive cell, and ended within 0.03 Å of the higher symmetry of space group Cmmm.", "Through its 6 O, Bi shares edges with 2 Bi, and corners with 4 Hg and 4 Ir. Through its 6 O, Hg shares edges with 2 Ir, and corners with 8 Bi. Through its 6 O, Ir shares edges with 2 Hg, and corners with 8 Bi.", "The formation energy is relative to rhombohedral Bi, solid Hg, fcc Ir and O₂ molecules.", "With spin–orbit coupling, Ir's spin density can point many ways within each atom, and r²SCAN has no unique form for that. The run with it takes the locally collinear form, which follows the spin's direction at each point. The gap and Ir's spin can depend strongly on that choice, and on the code. The projected form, which is the DFT code's default and takes only the spin along one axis, tends to give narrower gaps, and the multicollinear form wider ones. None is known to be the most accurate. We haven't tested this form's energies or densities of states against another code."]}, "run_times": {"relaxation_and_ground_state": ["The learned potential PET-MAD, first guess at the structure, which DFT may not use (12 atoms): 8 s on 4 vCPUs (Intel Xeon).", "r²SCAN single point, 6 runs (12 atoms): from 16 s (108 k-points, light settings) to 27 s (112 k-points, spin-polarised, light settings) on 4 vCPUs (Intel Xeon), summing to 2.1 min.", "r²SCAN single point, 5 runs (24 atoms, spin-polarised, light settings): from 9 s (60 k-points) to 15 s (56 k-points) on 16 vCPUs (Intel Xeon), summing to 58 s.", "r²SCAN relaxation, 5 runs (spin-polarised): from 32 s (12 atoms, 240 k-points, 4 steps) to 75 s (24 atoms, 128 k-points, 8 steps) on 16 vCPUs (Intel Xeon), summing to 4.3 min.", "r²SCAN single point with band energies (24 atoms, 300 k-points, bands at 180 k-points, spin-polarised): 2.9 min on 16 vCPUs (Intel Xeon).", "r²SCAN single point (24 atoms, 60 k-points, with the density of states on a finer mesh, spin-polarised): 56 s on 16 vCPUs (Intel Xeon).", "r²SCAN+SOC single point (24 atoms, 60 k-points, with the density of states on a finer mesh): 5.3 min on 16 vCPUs (Intel Xeon).", "Together these used 4.0 vCPU-hours."]}}